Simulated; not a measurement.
{"formula": "Rb2Pu3Se6", "space_group": "C2/m", "property": "relaxed structure and formation energy", "method": {"name": "r²SCAN+rVV10", "program": "dft", "known_error": "On compounds of Pa to Cm in our tests, with or without rVV10, it missed over 50 measured formation enthalpies by 0.07 to 0.08 eV per atom and 147 volumes by 2.2% on average."}, "notes": ["A learned potential took the relaxation's first steps, and DFT finished it. No distortion of lower symmetry was looked for, except any that an order of spins or orbitals brings, so the crystal may be unstable against one.", "The values with spin–orbit coupling rest on a further run, with no atom moved and the spins started along c. All the others leave it out. With Pa to Cm we haven't tested the coupling's effect on the formation energy against measurement, and it can differ much between functionals and between programs.", "The hull is built from a list of measured and predicted phases of these elements, in the same method. Most of those were relaxed by a learned potential and then loosely by DFT, which in a few left the potential's cell as it was.", "In our tests the cohesive energies of Th to Cm missed by up to 1 eV per atom.", "The density takes Pu's mass number as 244.", "A label such as Pu1 counts that element's sites, in the structure's order.", "The formation energy is relative to bcc Rb, distorted δ-Pu (not its usual form, antiferromagnetic in r²SCAN+rVV10, unlike the real metal) and trigonal Se.", "Our list of phases has no other structure of this formula, so none was compared.", "A partly filled 5f shell has several states in r²SCAN, and a calculation can end in one that is up to 0.1 eV per atom above the lowest, with another gap and another ranking of the magnetic orders.", "The moments on plutonium are the spins alone, without the orbital moment, which opposes the spin and is usually as large or larger. The real moments on plutonium, and their order, may be quite different, or they may vanish. With five 5f electrons plutonium's real moment is about 1 μB at most, and with six it is zero, so a larger spin here doesn't mean a larger real moment.", "Plutonium has no stable isotope, so this crystal is radioactive.", "r²SCAN+rVV10 can give a metal moments that are too large, or that the real one lacks, and can choose the wrong order."], "caution": "Some of these results are doubtful; see the notes after them.", "values": {"formation_energy_eV_per_atom": -1.758, "energy_above_hull_meV_per_atom": 18, "cohesive_energy_eV_per_atom": 4.39, "band_gap_eV": 0.0, "states_at_fermi_level_per_eV_per_atom": 0.51, "unenhanced_sommerfeld_coefficient_mJ_per_K2_per_mol_of_atoms": 1.19, "density_g_per_cm3": 6.16, "volume_Å3_per_atom": 33.76, "magnetic_order": "ferromagnetic", "kind_of_order_is_decided_in_this_method": true, "net_moment_μB_per_formula_unit": 14.0, "formation_energy_with_spin_orbit_eV_per_atom": -1.747, "band_gap_with_spin_orbit_eV": 0.0, "states_at_fermi_level_with_spin_orbit_per_eV_per_atom": 0.54, "dimensions_of_bonding": 3, "is_polar": false, "nearest_neighbours_Å": {"Pu–Se": 2.87, "Rb–Se": 3.44}, "neighbours": {"Rb": "6 Se (2 at 3.44, 2 at 3.45 and 2 at 3.46 Å) [RbSe₆ octahedron, angles 74 to 106°]", "Pu1": "6 Se (2 at 2.90 and 4 at 2.92 Å) [PuSe₆ octahedron, angles 86 to 94°]", "Pu2": "6 Se (2 at 2.87, 2 at 2.88 and 2 at 2.89 Å) [PuSe₆ octahedron, angles 85 to 95°]", "Se1": "3 Pu (2 at 2.89 and 1 at 2.90 Å) and 2 Rb at 3.45 Å", "Se2": "3 Pu (1 at 2.87, 1 at 2.88 and 1 at 2.92 Å) and 2 Rb at 3.44 and 3.46 Å"}, "lowest_mixture_of_other_formulas": [{"formula": "RbPuSe2", "space_group": "R-3m", "share_of_atoms": 0.727, "formation_energy_eV_per_atom": -1.82, "structure_is_by_analogy": true}, {"formula": "PuSe2", "space_group": "P2_1/c", "share_of_atoms": 0.273, "formation_energy_eV_per_atom": -1.658, "structure_is_by_analogy": true}], "energy_above_that_mixture_meV_per_atom": 18}, "structure": {"cell": {"a": 7.365, "b": 12.618, "c": 8.333, "beta": 106.48}, "sites": [["Rb", "4g", 0, 0.167, 0], ["Pu", "2c", 0, 0, 0.5], ["Pu", "4h", 0, 0.3347, 0.5], ["Se", "4i", 0.2676, 0, 0.3037], ["Se", "8j", 0.2312, 0.1696, 0.6924]], "relaxed_in": "r²SCAN+rVV10", "before_relaxation": {"source": "a calculated one from the Alexandria database", "space_group": "C2/m", "cell": {"a": 7.348, "b": 12.776, "c": 8.472, "beta": 106.8}, "sites": [["Rb", "4g", 0, 0.1663, 0], ["Pu", "2c", 0, 0, 0.5], ["Pu", "4h", 0, 0.3338, 0.5], ["Se", "4i", 0.2734, 0, 0.3103], ["Se", "8j", 0.2307, 0.1692, 0.689]]}}, "notes_on_the_results": {"notes": ["The states at the Fermi level are averaged over about 0.1 eV. Its bands overlap so little that this average may be what gives it most of them, so they and the Sommerfeld coefficient are only rough.", "Through its 6 Se, each Pu shares edges with 6 Pu. That count leaves out Rb.", "The relaxed crystal is itself among the listed phases, one from Alexandria.", "Any gap is under 0.05 eV, as the valence and conduction bands touch or nearly do. They are at most 0.03 eV apart. r²SCAN puts the filled 5f levels of plutonium too high and the empty ones too low, which can close a gap, and then makes its magnetic order unreliable.", "With spin–orbit coupling any gap is at most 0.04 eV."]}, "run_times": {"relaxation_and_ground_state": ["The learned potential PET-OMat, first guess at the structure, which DFT may not use (11 atoms): 9 s on 4 vCPUs (Intel Xeon).", "r²SCAN+rVV10 single point (11 atoms, 30 k-points, spin-polarised): 4.1 min on 4 vCPUs (Intel Xeon).", "r²SCAN+rVV10 single point, 23 runs (spin-polarised): from 61 s (11 atoms, 96 k-points, light settings) to 20 min (22 atoms, 64 k-points, light settings) on 16 vCPUs (Intel Xeon), summing to 2.5 h.", "r²SCAN+rVV10 single point (22 atoms, 144 k-points, spin-polarised): 68 min on 32 vCPUs (Intel Xeon).", "r²SCAN+rVV10 relaxation, with its SCF unconverged, 2 runs (spin-polarised): 3.8 min (11 atoms, 100 k-points) and 18 min (22 atoms, 144 k-points) on 16 vCPUs (Intel Xeon).", "r²SCAN+rVV10 relaxation, 2 runs (spin-polarised): 18 min (22 atoms, 64 k-points, 5 steps) and 28 min (11 atoms, 100 k-points, 6 steps) on 16 vCPUs (Intel Xeon).", "r²SCAN+rVV10 relaxation (22 atoms, 144 k-points, spin-polarised, 4 steps): 2.2 h on 32 vCPUs (Intel Xeon).", "r²SCAN+rVV10 single point, with its SCF unconverged (22 atoms, 144 k-points, spin-polarised): 15 min on 16 vCPUs (Intel Xeon).", "r²SCAN+rVV10 single point with band energies, 2 runs (11 atoms, 288 k-points, spin-polarised): 5.2 min (bands at 5 k-points) and 7.0 min (bands at 196 k-points) on 16 vCPUs (Intel Xeon).", "r²SCAN+rVV10 single point with density of states (11 atoms, 63 k-points, 504-point k-mesh for the density of states, spin-polarised): 3.0 min on 16 vCPUs (Intel Xeon).", "r²SCAN+rVV10+SOC single point with density of states (11 atoms, 63 k-points, 504-point k-mesh for the density of states): 18 min on 16 vCPUs (Intel Xeon).", "r²SCAN+rVV10+SOC single point with band energies (11 atoms, 63 k-points, bands at 15 k-points): 15 min on 16 vCPUs (Intel Xeon).", "Together these used 184 vCPU-hours."]}}